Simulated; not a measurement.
{"formula": "LaCo2GeP", "space_group": "I4mm", "property": "optical response and colour of a metal", "method": {"name": "r²SCAN", "program": "dft", "known_error": "In our tests on 21 metals, its reflectance near 633 nm missed the measured one by 4 percentage points in the median, but by 19 to 28 in copper, TiN and AuAl₂, and in an earlier test by 38 in VN."}, "notes": ["The spectrum is that of independent particles, without local fields or spin–orbit coupling. The free electrons' damping isn't calculated, but taken as 0.1 eV. The transitions between bands are smeared by 0.1 eV, and their lifetimes, which would smooth peaks and dips, are left out.", "A reflectance is a flat surface's at normal incidence, and the colour is that of its mirror reflection in daylight. They and ε are means over polarisations. The film is free-standing and has that mean ε, and the sunlight is AM1.5G. The sphere is far smaller than the wavelength, and a value for a range is a mean over photon energy. The dip is the lowest clear local minimum from 390 to 750 nm, and its place is only rough.", "These are the figures of the magnetic order that is given, and can change much with that order. The plasma energy and colour can be far off if the moments are false. r²SCAN misplaces the f levels of La, so the transitions from or to them are unreliable.", "The lowest plasmon is taken as the first energy at which ε₁ rises through zero with an ε₂ under 2, or under 5 if that zero is sharp. The strongest peak of energy loss can lie far higher. Over 8 eV ε₁ often grazes zero, so the plasmon can be many eV wide, and another zero could have counted. Its energy hasn't been tested against measurement.", "The remaining notes are on the crystal's structure and ground state.", "r²SCAN can give a metal moments that are too large, or that the real one lacks, and can choose the wrong order."], "structure": {"cell": {"a": 4.034, "c": 10.037}, "sites": [["La", "2a", 0, 0, 0], ["Co", "4b", 0, 0.5, 0.2392], ["Ge", "2a", 0, 0, 0.3585], ["P", "2a", 0, 0, 0.6433]], "relaxed_in": "r²SCAN", "starting_structure": "a calculated one from the Open Quantum Materials Database"}, "values": {"unscreened_plasma_energy_of_free_electrons_eV": 4.0, "least_unscreened_plasma_energy_over_polarisations_eV": 3.56, "polarisation_of_plasmon_and_onset": "along c", "lowest_plasmon_eV": 15.77, "interband_onset_eV": null, "reflectance_percent": {"450 nm": 43, "550 nm": 38, "633 nm": 45, "650 nm": 46}, "permittivity_at_633_nm": {"ε1": 2.7, "ε2": 13}, "dip_in_reflectance": {"wavelength_nm": 540, "reflectance_percent": 38}, "interband_ε2": {"0.5 eV": 39, "0.75 eV": 29, "1 eV": 16, "1.25 eV": 15, "1.5 eV": 16, "2 eV": 13, "3 eV": 11, "5 eV": 9.0}, "colour_CIELAB": {"L*": 70, "a*": 6, "b*": -2, "C*": 6}, "sunlight_absorbed_by_an_opaque_piece_percent": 51, "daylight_through_a_10_nm_film_percent": 35, "width_of_hyperbolic_range_eV": 0.0, "absorption_of_a_small_sphere_in_water_um2_per_um3": {"400 to 700 nm": 16, "700 to 1350 nm": 7.6}, "mean_interband_ε2_from_800_to_2500_nm": 22}, "ground_state": {"method": "r²SCAN", "program": "dft", "energy_above_hull_meV_per_atom": 0, "magnetic_order": "ferromagnetic"}, "notes_on_the_results": {"notes": ["The free electrons' plasma energy is 4.00 eV (3.6 across c and 4.8 along c). The plasmon is given for light polarised along c, where the crystal conducts best. That polarisation's ε₁ first rises through zero at 2.15 eV, but with an ε₂ of 6.3 that is too damped to count as a plasmon. The lowest zero that is sharp, or has little loss, is the plasmon at 15.77 eV.", "Up to 8 eV, the mean ε₂ of the transitions between bands has local peaks of 40 at 0.6 eV and 11 at 5.9 eV. For light polarised along c, the ε₂ of the transitions between bands is already over 1 at 0.3 eV, the lowest energy that is looked at, so no onset is given. A clear window, in which it stays under 1 just above the plasmon, is looked for only where the plasmon lies under 5 eV.", "At 633 nm, by axis, ε is 5.0 + 15i across c and −1.8 + 8.9i along c.", "Between 0.5 and 5 eV, a small sphere of it in water absorbs with its most prominent peak at 4.60 eV, where its cross-section for each volume is 40 μm² per μm³ and ε is 2.1 + 7.5i for the polarisation that absorbs most. The sphere's plasmon needs ε₁ near −3.5 and a small ε₂.", "From 1.09 eV to 2.14 eV, ε₁ is negative for one polarisation and positive for another, and that is the widest of several such stretches. But to count as hyperbolic it has to be larger in size than ε₂ in both, and no such range is 0.05 eV wide. Within that stretch it comes nearest at 1.89 eV, where ε is 4.9 + 16i across c and −3.2 + 10i along c."]}, "run_times": {"this_property": ["r²SCAN single point with independent-particle optics (5 atoms, 1,152 k-points, 288-point k-mesh for the optics, 82 bands, k·p interpolation between the k-points, spin-polarised): 1.7 min on 4 vCPUs (AMD EPYC)."]}}